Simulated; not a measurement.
{"formula": "Sr7Nb6O21", "space_group": "R-3", "property": "electric field gradients and quadrupole couplings", "method": {"name": "r²SCAN", "program": "dft", "known_error": "In our tests on 74 crystals, 83 quadrupole couplings of various elements lay typically 10% from the measured ones, and within 25% four times in five, though small ones can be far off."}, "notes": ["The gradients are for atoms at rest. Vzz is the tensor's principal value of largest size. A coupling is the size of eQVzz/h, for the isotope's tabulated quadrupole moment Q (Stone, IAEA, INDC(NDS)-0833, 2021). A site's number counts its element's sites in the structure's order."], "structure": {"cell": {"a": 5.679, "c": 48.532}, "sites": [["Sr", "3a", 0, 0, 0], ["Sr", "6c", 0, 0, 0.1525], ["Sr", "6c", 0, 0, 0.2327], ["Sr", "6c", 0, 0, 0.3837], ["Nb", "6c", 0, 0, 0.0728], ["Nb", "6c", 0, 0, 0.3095], ["Nb", "6c", 0, 0, 0.457], ["O", "9e", 0.5, 0, 0], ["O", "18f", 0.0048, 0.4623, 0.2398], ["O", "18f", 0.001, 0.4387, 0.1404], ["O", "18f", 0.0054, 0.5244, 0.6196]], "relaxed_in": "r²SCAN", "starting_structure": "a measured one from the Crystallography Open Database"}, "values": {"sites": {"Sr1": {"Vzz_1e21_V_per_m2": -1.59, "asymmetry": 0.0, "isotope": "87Sr", "quadrupole_coupling_size_MHz": 11.8, "highest_NQR_line_MHz": 1.96}, "Sr2": {"Vzz_1e21_V_per_m2": 2.27, "asymmetry": 0.0, "isotope": "87Sr", "quadrupole_coupling_size_MHz": 16.8, "highest_NQR_line_MHz": 2.79}, "Sr3": {"Vzz_1e21_V_per_m2": 0.39, "asymmetry": 0.0, "isotope": "87Sr", "quadrupole_coupling_size_MHz": 2.88, "highest_NQR_line_MHz": 0.481}, "Sr4": {"Vzz_1e21_V_per_m2": -0.78, "asymmetry": 0.0, "isotope": "87Sr", "quadrupole_coupling_size_MHz": 5.72, "highest_NQR_line_MHz": 0.954}, "Nb1": {"Vzz_1e21_V_per_m2": 2.41, "asymmetry": 0.0, "Vzz_axis": "along c", "isotope": "93Nb", "quadrupole_coupling_size_MHz": 18.6, "highest_NQR_line_MHz": 3.11}, "Nb2": {"Vzz_1e21_V_per_m2": 1.33, "asymmetry": 0.0, "Vzz_axis": "along c", "isotope": "93Nb", "quadrupole_coupling_size_MHz": 10.3, "highest_NQR_line_MHz": 1.72}, "Nb3": {"Vzz_1e21_V_per_m2": 7.58, "asymmetry": 0.0, "Vzz_axis": "along c", "isotope": "93Nb", "quadrupole_coupling_size_MHz": 58.6, "highest_NQR_line_MHz": 9.77}, "O1": {"Vzz_1e21_V_per_m2": 0.86, "asymmetry": 0.76, "isotope": "17O", "quadrupole_coupling_size_MHz": 0.534, "highest_NQR_line_MHz": 0.147}, "O2": {"Vzz_1e21_V_per_m2": -1.48, "asymmetry": 0.8, "isotope": "17O", "quadrupole_coupling_size_MHz": 0.915, "highest_NQR_line_MHz": 0.25}, "O3": {"Vzz_1e21_V_per_m2": -1.53, "asymmetry": 0.42, "isotope": "17O", "quadrupole_coupling_size_MHz": 0.944, "highest_NQR_line_MHz": 0.275}, "O4": {"Vzz_1e21_V_per_m2": -1.09, "asymmetry": 0.56, "isotope": "17O", "quadrupole_coupling_size_MHz": 0.676, "highest_NQR_line_MHz": 0.192}}}, "ground_state": {"method": "r²SCAN", "program": "dft", "energy_above_hull_meV_per_atom": 0, "magnetic_order": "none"}, "notes_on_the_results": {"notes": ["By Löwdin's projections, Nb1's d orbitals hold 3.16 electrons, and dxy + dx²−y² − (dxz + dyz)/2 − dz² is +0.01, with z along the axis of Vzz; Nb2's d orbitals hold 3.30 electrons, and dxy + dx²−y² − (dxz + dyz)/2 − dz² is +0.01, with z along the axis of Vzz; Nb3's d orbitals hold 3.12 electrons, and dxy + dx²−y² − (dxz + dyz)/2 − dz² is +0.11, with z along the axis of Vzz. These counts move charge from anions to cations, so they compare only between sites with like neighbours, and to about 0.03 electron. A positive imbalance makes Vzz more positive, but uneven p orbitals, which aren't counted, often outweigh it.", "At Sr1, Sr2, Sr3, Sr4, O1, O2, O3 and O4, a coarser mesh of k-points may change the gradient by up to a quarter, or by 0.04 × 10²¹ V/m² where it is small.", "The remaining notes are on the crystal's structure and ground state.", "The ground state's Fermi level lies about 0.4 eV above a gap of about 3.0 eV, with 2 electrons between them for every 34 atoms."]}, "run_times": {"this_property": ["r²SCAN single point with electric field gradients, 2 runs (34 atoms): 10 s (128 k-points) and 18 s (324 k-points) on 16 vCPUs (AMD EPYC).", "r²SCAN single point (34 atoms, 196 k-points): 22 s on 16 vCPUs (AMD EPYC).", "Together these used 13 vCPU-minutes."]}}